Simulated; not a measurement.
{"material": "amorphous Sn₅₀Si₃₀W₂₀ oxide", "nominal_atomic_percent": {"O": 68.75, "Si": 9.38, "Sn": 15.62, "W": 6.25}, "how_its_cells_were_made": "The learned potential PET-MAD-S 1.6 cooled 6 melts of about 100 atoms (starting temperature 3500 to 4000 K) at 78 to 89 K/ps, with its pressure corrected to DFT's, to 45% of their starting temperature, and then to 300 K in a few ps. VASP, in r²SCAN+rVV10 without spin, then relaxed each glass's atoms and volume at 0 K. Springs kept the hot anions from pairing. So fast a quench leaves more disorder than a real glass has, and the composition may really crystallise or unmix.", "cell": "Number 4 of 6. One cell's values scatter about the glass's.", "atoms_in_the_cell": {"O": 70, "Si": 10, "Sn": 16, "W": 6}, "structure": {"method": "A learned potential's quench, last relaxed in r²SCAN+rVV10 by our DFT code.", "cubic_cell_side_angstrom": 11.269, "positions_angstrom": {"O": [[8.64, 8.1, 8.03], [8.74, 2.58, 2.61], [11.03, 2.89, 10.9], [2.94, 7.71, 11.27], [0.56, 10.22, 1.46], [1.72, 1.98, 9.4], [2.02, 1.01, 3.69], [11.16, 8.62, 10.75], [6.55, 10.75, 10.93], [6.17, 10.02, 3.64], [8.71, 10.46, 6.55], [0.59, 6.95, 7.91], [1.39, 4.29, 2.09], [8.92, 10.21, 1.61], [6.61, 4.23, 1.39], [6.57, 6.02, 3.67], [9.42, 3.63, 8.66], [2.83, 10.58, 11.21], [0.3, 5.4, 5.01], [4.27, 7.67, 3.92], [10.37, 5.07, 2.69], [1.87, 1.39, 7.11], [10.25, 1.2, 8.27], [6.56, 1.1, 1.96], [2.73, 5.98, 6.24], [9.11, 4.27, 4.78], [4.62, 8.99, 9.69], [8.79, 4.16, 11.2], [0.28, 0.27, 10.4], [4.46, 2.75, 2.34], [5.88, 7.14, 7.46], [8.13, 5.68, 6.7], [6.31, 2.7, 10.68], [5.41, 6.63, 10.66], [5.06, 1.02, 4.23], [11.27, 3.06, 6.79], [2.29, 3.43, 5.9], [8.99, 10.18, 9.89], [5.99, 2.14, 6.93], [3.27, 3.95, 8.2], [3.74, 10.08, 4.77], [3.71, 3.56, 10.74], [4.5, 0.85, 9.32], [11.04, 9.64, 7.84], [1.83, 1.72, 0.84], [2.6, 9.26, 2.54], [11.09, 2.86, 4.1], [3.53, 4.63, 3.88], [4.81, 4.63, 6.1], [8.73, 2.3, 6.41], [6.55, 8.4, 1.66], [5.85, 10.66, 6.24], [0.83, 6.96, 2.1], [3.45, 6.74, 8.91], [9.92, 10.24, 4.04], [2.41, 10.37, 8.54], [7.78, 0.99, 4.64], [5.73, 4.46, 8.97], [8.63, 1.13, 11.11], [7.32, 0.77, 8.74], [6.55, 3.34, 4.11], [1.79, 8.35, 4.89], [4.2, 5.23, 1.43], [0.68, 4.32, 8.92], [0.02, 5.43, 0.15], [9.77, 6.18, 9.54], [4.19, 0.17, 1.88], [10.46, 8.11, 5.72], [0.19, 0.04, 5.93], [7.45, 8.08, 5.2]], "Si": [[5.2, 10.76, 4.78], [9.88, 2.58, 7.52], [5.06, 1.29, 2.64], [10.62, 4.44, 4.17], [0.34, 5.46, 1.74], [4.11, 7.45, 10.2], [3.32, 4.67, 5.44], [7.85, 0.05, 10.12], [3.1, 8.76, 4.06], [0.85, 1.76, 10.78]], "Sn": [[4.55, 5.63, 7.76], [6.96, 10.31, 1.59], [7.72, 2.61, 0.85], [5.82, 2.39, 8.82], [0.94, 6.97, 6.0], [6.22, 7.92, 3.54], [10.5, 7.99, 8.86], [2.95, 3.59, 1.26], [7.33, 0.66, 6.63], [10.22, 10.36, 0.18], [5.38, 4.67, 11.04], [5.34, 4.69, 3.02], [0.62, 0.1, 8.13], [2.23, 0.0, 2.05], [1.42, 8.41, 0.97], [1.09, 1.83, 5.19]], "W": [[1.7, 3.23, 7.95], [10.18, 4.54, 10.16], [8.18, 2.73, 4.3], [7.57, 7.27, 6.83], [3.72, 10.57, 9.71], [10.19, 9.92, 5.68]]}}, "density": {"method": "The volume that VASP's r²SCAN+rVV10 gave after the learned potential's quench.", "known_error": "It was 4% from the measured density (root mean square) in 45 oxide glasses and dense films.", "g_per_cm3": 5.11}, "thermal_conductivity": {"method": "Calculated by the harmonic theory of Allen and Feldman, in r²SCAN+rVV10 without spin, by our plane-wave PAW DFT code. That relaxed the cell's atoms again at its volume, to 0.003 eV/Å, and found its force constants by perturbation theory, at 500 eV and Γ. They were interpolated to 4×4×4 wavevectors, with the long-ranged forces of the Born charges. A mode's diffusivity sums its couplings to the others by the heat flux, and we gave that sum's delta function a Gaussian's standard deviation of 1.2 meV, which is four spacings of the lower half of the modes. The modes have Bose–Einstein statistics, and the structure is frozen at every temperature. Anharmonicity, the long free paths of sound waves, any electrons' heat and a film's interfaces are left out.", "known_error": "It usually reads low, and it failed its check on films. For about 55 bulk oxide glasses at room temperature, it gave a median 0.8 of the measured value, and 0.65 to 1.1 for eight in ten. About a quarter of those were measured as diffusivities, which we multiplied by our own heat capacities. For 19 oxide and nitride films the median was 0.8 too, but that range was 0.5 to 1.6, and it predicted the changes between one laboratory's films no better than assuming none. In–Zn and In–Ga–Zn oxides read 0.45 to 0.75, and no oxide of Hf or Zr could be checked. Other temperatures are nearly unchecked, and the cold values can be much lower still, as Si₃N₄'s was at 100 K.", "at_300_k_w_per_m_k": 0.5, "along_x_y_and_z_at_300_k_w_per_m_k": [0.45, 0.534, 0.516], "by_temperature_w_per_m_k": {"100 K": 0.301, "150 K": 0.382, "200 K": 0.435, "250 K": 0.472, "300 K": 0.5, "400 K": 0.538, "500 K": 0.562, "600 K": 0.577}}, "dielectric_response": {"method": "Perturbation theory in r²SCAN+rVV10 by our DFT code, on a shifted 2×2×2 mesh, with the ions' part from the harmonic modes at Γ. One soft mode can dominate that part in a cell.", "known_error": "These weren't themselves checked against measurements. In 356 oxide cells both constants were a median 2% above those of a method in VASP, whose static constant erred by about 25% against measured oxides. That one was 1.6 to 1.8 times too high for five of nine films with much La or Zr, and only 0.4 to 0.6 of the four highest measured constants, those of Nb₂O₅, SrTa₂O₆, LaLuO₃ and a bismuth borate.", "electronic_dielectric_constant": 3.33, "static_dielectric_constant": 8.76, "mean_born_charges_e": {"O": -1.84, "Si": 3.39, "Sn": 4.1, "W": 4.87}}, "run_times": ["r²SCAN+rVV10 relaxation, perturbation theory with a field and Allen–Feldman sums in our DFT code (102 atoms): 677 s on 16 vCPUs (AMD EPYC)."]}